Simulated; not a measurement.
{"formula": "Ti8MoGa2", "space_group": "Immm", "property": "relaxed structure and formation energy", "method": {"name": "r²SCAN", "program": "dft", "known_error": "On alloys and other crystals with few anions or none in our tests, it missed measured formation enthalpies by 0.05 eV per atom and volumes by 1.5% on average. Its competing phases and elements may have used any of our builds. Put on one zero, their energies agreed within 0.13 meV per atom in nine of ten, but about one magnetic run in fifty ended in another state."}, "notes": ["A learned potential took the relaxation's first steps, and DFT finished it. No distortion of lower symmetry was looked for, except any that an order of spins or orbitals brings, so the crystal may be unstable against one.", "The hull is built from a list of measured and predicted phases of these elements, in the same method. Most of those were relaxed by a learned potential and then loosely by DFT, which in a few left the potential's cell as it was.", "In our tests the cohesive energies of 22 transition metals missed by 0.4 eV per atom on average, and a compound carries its elements' errors in proportion.", "The states at the Fermi level are averaged over about 0.1 eV.", "A label such as Ti1 counts that element's sites, in the structure's order.", "The formation energy is relative to ω-Ti (lower in r²SCAN than its usual form), bcc Mo and α-Ga.", "Our list of phases has no other structure of this formula, so none was compared.", "r²SCAN can give a metal moments that are too large, or that the real one lacks, and can choose the wrong order."], "values": {"formation_energy_eV_per_atom": -0.201, "energy_above_hull_meV_per_atom": 80, "cohesive_energy_eV_per_atom": 4.64, "band_gap_eV": 0.0, "states_at_fermi_level_per_eV_per_atom": 0.77, "unenhanced_sommerfeld_coefficient_mJ_per_K2_per_mol_of_atoms": 1.81, "density_g_per_cm3": 5.56, "volume_Å3_per_atom": 16.8, "magnetic_order": "antiferromagnetic", "kind_of_order_is_decided_in_this_method": true, "net_moment_μB_per_formula_unit": 0.0, "dimensions_of_bonding": 3, "is_polar": false, "nearest_neighbours_Å": {"Ti–Mo": 2.45, "Ti–Ga": 2.78, "Ti–Ti": 2.79}, "neighbours": {"Ti1": "8 Ti at 2.79 to 3.22 Å, 2 Mo at 2.82 Å and 2 Ga at 2.84 Å", "Ti2": "8 Ti (2 at 2.79, 2 at 2.84 and 4 at 2.88 Å), 4 Ga (2 at 2.96 and 2 at 3.04 Å) and 2 Mo at 3.25 Å", "Ti3": "1 Mo at 2.45 Å, 3 Ga (2 at 2.78 and 1 at 2.82 Å) and 7 Ti at 2.79 to 3.29 Å", "Mo": "12 Ti (4 at 2.45, 4 at 2.82 and 4 at 3.25 Å) [distorted cuboctahedron]", "Ga": "12 Ti at 2.78 to 3.04 Å [anticuboctahedron]"}, "lowest_mixture_of_other_formulas": [{"formula": "Ti3Ga", "space_group": "P6_3/mmc", "share_of_atoms": 0.364, "formation_energy_eV_per_atom": -0.346, "structure_is_from": "the Materials Project"}, {"formula": "Ti2MoGa", "space_group": "Cmcm", "share_of_atoms": 0.364, "formation_energy_eV_per_atom": -0.426, "structure_is_from": "our own calculations"}, {"formula": "Ti", "share_of_atoms": 0.273}], "energy_above_that_mixture_meV_per_atom": 80}, "structure": {"cell": {"a": 4.631, "b": 6.076, "c": 13.135}, "sites": [["Ti", "4g", 0, 0.2649, 0], ["Ti", "4i", 0, 0, 0.1733], ["Ti", "8l", 0, 0.2296, 0.3615], ["Mo", "2b", 0, 0.5, 0.5], ["Ga", "4j", 0.5, 0, 0.3131]], "relaxed_in": "r²SCAN", "before_relaxation": {"source": "a calculated one from the Alexandria database", "space_group": "Immm", "cell": {"a": 4.607, "b": 6.18, "c": 13.006}, "sites": [["Ti", "4g", 0, 0.2681, 0], ["Ti", "4i", 0, 0, 0.1723], ["Ti", "8l", 0, 0.2248, 0.3613], ["Mo", "2b", 0, 0.5, 0.5], ["Ga", "4j", 0.5, 0, 0.3119]]}}, "run_times": {"relaxation_and_ground_state": ["The learned potential PET-MAD, first guess at the structure, which DFT may not use (11 atoms): 10 s on 4 vCPUs (AMD EPYC).", "r²SCAN single point, 6 runs (11 atoms): from 12 s (240 k-points, light settings) to 48 s (240 k-points, spin-polarised, light settings) on 4 vCPUs (Intel Xeon), summing to 3.0 min.", "r²SCAN single point, 16 runs (spin-polarised): from 10 s (22 atoms, 120 k-points, light settings) to 79 s (22 atoms, 144 k-points, light settings) on 16 vCPUs, summing to 11 min.", "r²SCAN relaxation, 2 runs (spin-polarised): 23 s (11 atoms, 240 k-points, 7 steps) and 77 s (22 atoms, 96 k-points, 6 steps) on 16 vCPUs.", "r²SCAN single point (22 atoms, 144 k-points, spin-polarised, light settings): 2.2 min on 16 vCPUs (Intel Xeon).", "r²SCAN single point with band energies (22 atoms, 240 k-points, bands at 133 k-points, spin-polarised): 2.2 min on 16 vCPUs (Intel Xeon).", "Together these used 4.8 vCPU-hours."]}}